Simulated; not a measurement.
{"step": "SiHI2* → SiHI* + I*", "face": "TaSi₂(10-12)", "about": "Part of a network of reactions for the thermal atomic layer deposition of TaSi2 on itself. The slab was cut from the crystal at rev-vdW-DF2's lattice (a = 4.800, c = 6.586 Å), and is 7.6 Å thick, with its lowest 52% of atoms held and Si outermost. In rev-vdW-DF2 it had the lowest surface energy of 24 endings of 6 low-index faces that aren't polar, each in its smallest cell, at chemical potentials midway between those of the film's equilibria with its two neighbouring solids. In rev-vdW-DF2's tests of this slab with Cl, CO and an adatom, a finer k-mesh than the energies' moved an energy of adsorption by up to 0.009 eV (0.6%), a wider cell (where the site was the same) by 0.01 eV (0.7%), and more held layers by 0.06 eV (3.8%), where the percentages are of those energies' mean size.", "method": "Plane-wave PAW DFT in our DFT code. rev-vdW-DF2 made the structures and vibrations, from starts that learned potentials proposed, and r²SCAN+rVV10, optB88-vdW and RPBE are single points on those structures. optB88-vdW is close kin to rev-vdW-DF2, so their agreement shows little, and RPBE has no dispersion, so it binds large fragments too weakly. A star marks what is adsorbed. Each fragment is alone in its cell on a clean face, where a film that grows is crowded and rough. Energies are electronic, with no zero-point energy unless they say so. The slab is Ta27Si60, with its lowest 45 atoms held, in a cell of 1.53 nm² by 25 Å, with a dipole correction. Its k-mesh is 2×2 shifted for structures and 3×3 shifted for energies, which are extrapolated from a Gaussian smearing of 0.2 eV. Each energy had a search for lower electronic states. rev-vdW-DF2's also tested for a magnet, and the other methods have spin only where it found one. Wavenumbers are with the slab held still, so by the reduced mass the stretch of a bond to one of its atoms is too low, by up to about half where that atom is much the lighter. Reactants and products are each at their lowest found, and apart, from runs that aren't among those timed here. Atoms count as bonded within 1.22 times the sum of their covalent radii plus 0.1 Å, and hollows of different stacking aren't told apart.", "search": "The learned potential PET-MAD began 18 scans and 40 guesses with the bonds half made, and refined the lowest, which it also tried at 24 other places. Another learned potential climbed from 32 copies of the lowest tops. DFT tried 3 of the lowest paths, and a lower one may exist. Moves between sites and conformers are taken to be faster than the step. One calculator jumped between all these structures, which is the likely cause of any warning on its trajectory's energy.", "known_errors": ["Against 15 barriers of small molecules on Ru, Rh, Ir and NiAl, derived from measurements (three are those of functionals that match molecular beams, one of them RPBE), the mean absolute error was 0.41 eV (46% of the mean size) in rev-vdW-DF2, 0.50 (55%) in r²SCAN+rVV10, 0.35 (39%) in optB88-vdW and 0.16 (18%) in RPBE. On average rev-vdW-DF2 put the 7 from the gas 0.56 eV (77%) too low, the 5 splittings on the surface 0.29 eV (31%) too low and the 3 recombinations 0.28 eV (22%) too high. In rev-vdW-DF2, 29 differences between them of over 0.2 eV (0.87 on average) were 58% off, and 86% had the right sign. So rev-vdW-DF2 missed our pass mark (0.2 eV and 25%, with differences under 50% off and 85% right in sign). RPBE met it. Trends between faces are barely tested. No measured case had a halogen, a precursor or a large ligand, or was on Mo or a silicide.", "A random 162 steps were searched again on PET-MAD alone, about three times as hard and from another seed. In rev-vdW-DF2 its top was over 0.1 eV lower (about 14% of a typical barrier) in 24, and that much higher in 11. Only 10 of the lower ones were converged saddles that lead to the products, and those were at most 0.5 eV lower.", "As a test of the program alone, VASP made r²SCAN+rVV10 single points on the same structures for 1099 steps of smaller fragments without spin. Its barriers differed from our DFT code's by a mean 0.004 eV (0.6% of their mean size), and by at most 0.03."], "outcome": "On the lowest proposed path DFT found no saddle, and its start relaxed straight to the products. The top is no stationary point: DFT relaxed it with its reacting coordinates held where PET-MAD's path was highest, and with springs on any other bond within the adsorbate that was about to part.", "top_above_the_reactants_eV": {"rev-vdW-DF2": 0.08, "r²SCAN+rVV10": 0.07, "optB88-vdW": 0.15, "RPBE": 0.03, "range": "0.12 eV, of values near zero (0.08 eV without RPBE)"}, "reaction_energy_eV": {"rev-vdW-DF2": -0.81, "r²SCAN+rVV10": -0.91, "optB88-vdW": -0.69, "RPBE": -0.58, "range": "0.33 eV, 44% of their mean size (0.22 eV without RPBE)", "signs": "agree"}, "rates": {"about": "By transition-state theory, at kT/h over the highest in free energy of the top and the two sides, with no tunnelling, diffusion or count of equivalent paths. Where two fragments meet, a constant is per site, and is to be multiplied by both coverages. The adsorbate's atoms vibrate harmonically on a rigid slab, with imaginary modes and those under 50 cm⁻¹ raised to that, which understates the entropy of what is loosely bound.", "°C": [200, 300, 400], "forward": {"rev-vdW-DF2_zero_point_change_to_the_top_eV": -0.01, "rev-vdW-DF2_prefactor_over_the_top_at_300_°C_per_s": "9.0e+11", "log10_rate_constant_per_s": {"rev-vdW-DF2": [11.2, 11.3, 11.4], "r²SCAN+rVV10": [11.3, 11.4, 11.5], "optB88-vdW": [10.4, 10.7, 10.9], "RPBE": [11.7, 11.7, 11.7], "range": [1.3, 1.0, 0.8], "range_without_RPBE": [0.9, 0.7, 0.6]}}, "backward": {"rev-vdW-DF2_zero_point_change_to_the_top_eV": 0.02, "rev-vdW-DF2_prefactor_over_the_top_at_300_°C_per_s": "3.4e+12", "log10_rate_constant_per_s": {"rev-vdW-DF2": [3.0, 4.6, 5.8], "r²SCAN+rVV10": [1.9, 3.8, 5.1], "optB88-vdW": [3.5, 5.0, 6.2], "RPBE": [5.8, 7.0, 7.8], "range": [3.9, 3.2, 2.7], "range_without_RPBE": [1.6, 1.2, 1.1]}}}, "in_rev-vdW-DF2": {"apart": {"SiHI2*": "Si to 1 Ta; I to 1 Si and 1 Ta", "I*": "I to 1 Si and 2 Ta", "SiHI*": "Si to 2 Si and 2 Ta; H to 1 Ta"}, "along_the_path": {"top": {"eV_against_the_top_on_the_structures_mesh": 0.0, "parting_Si2–I4_Å": 2.63, "bonded": "Si to 1 Si and 2 Ta; H to 1 Ta"}, "after": {"eV_against_the_top_on_the_structures_mesh": -0.54, "parting_Si2–I4_Å": 3.97, "bonded": "Si to 1 Si and 2 Ta; H to 1 Ta; I to 1 Si and 1 Ta"}}, "at_the_top": {"bonds_to_the_slab_Å": {"Si2–Ta(s)": [2.59, 2.81], "Si2–Si(s)": [2.74], "H3–Ta(s)": [1.95]}, "own_bonds_Å": {"I1–Si2": 2.53, "Si2–H3": 1.63, "Si2–I4": 2.63}, "bader_charge_e": -0.5, "bader_charges_e": {"I1": -0.4, "Si2": 0.88, "H3": -0.62, "I4": -0.37}, "work_function_eV": {"clean": 4.94, "with_it": 4.93}, "d_band_centre_of_the_bonded_atoms_when_clean_eV": 0.62, "largest_move_of_a_slab_atom_Å": 0.16, "wavenumbers_cm-1": "9i 25 29 62 71 99 203 265 340 580 1300 1378", "structure_Å": "I1 0.00 0.00 3.19; Si2 -1.41 -0.73 1.22; H3 -1.89 0.78 0.82; I4 -3.66 -1.09 2.53; Ta(s) -1.66 0.82 -1.12; Ta(s) -0.32 -2.05 -0.74; Si(s) 0.78 0.35 -0.02"}}, "notes_on_the_results": {"doubts": ["I* moves an atom of the slab by 1.39 Å, so it doesn't simply lie on the face as that was cut."]}, "run_times": ["a search for a fragment's poses with the learned potential PET-MAD (91 atoms): 813 s on 16 vCPUs (AMD EPYC).", "a search for a step's saddles with the learned potential PET-MAD (91 atoms): 1,191 s on 16 vCPUs (AMD EPYC).", "rev-vdW-DF2 search for a saddle and its ends in our DFT code, with the learned potential PET-MAD choosing the steps, 2 runs (91 atoms): 509 to 1,755 s each on 16 vCPUs (AMD EPYC).", "rev-vdW-DF2 relaxation of a slab in our DFT code (87 atoms): 36 s on 16 vCPUs (AMD EPYC).", "rev-vdW-DF2 single point on a slab in our DFT code, with a search for lower electronic states, 3 runs (87 to 91 atoms): 24 to 368 s each on 16 vCPUs (AMD EPYC).", "r²SCAN+rVV10 single point on a slab in our DFT code, with a search for lower electronic states, 2 runs (87 to 91 atoms): 135 to 242 s each on 16 vCPUs (AMD EPYC).", "optB88-vdW single point on a slab in our DFT code, with a search for lower electronic states, 2 runs (87 to 91 atoms): 43 to 92 s each on 16 vCPUs (AMD EPYC).", "RPBE single point on a slab in our DFT code, with a search for lower electronic states, 2 runs (87 to 91 atoms): 48 to 102 s each on 16 vCPUs (AMD EPYC).", "searches for saddles and their ends with a learned potential, and not DFT (91 atoms): 19 s on one shared H100.", "rev-vdW-DF2 force constants of an adsorbate by finite differences in our DFT code (91 atoms): 815 s on 16 vCPUs (AMD EPYC)."]}